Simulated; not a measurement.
{"formula": "NaLiSe", "space_group": "Pnma", "property": "Seebeck coefficient against doping and temperature", "of": {"carriers": "holes"}, "method": {"name": "Boltzmann equation at a constant relaxation time, on r²SCAN's bands with spin–orbit coupling", "program": "The DFT code and BoltzTraP2 26.3.1", "known_error": "In our only tests with gaps over 1 eV in r²SCAN, on three oxides and TiCoSb, whose gaps reach 2.2 eV, it fell short of all 14 measured coefficients, typically by a third."}, "notes": ["BoltzTraP2 interpolated the bands from 102 k-points that symmetry leaves distinct, and misses further points near the edges by about 1 meV.", "Each mass is that of one parabolic band with as many holes and the same conductivity or Seebeck coefficient.", "The values without an axis are for grains of all orientations side by side.", "While one sign of carrier conducts, the coefficient depends on how the relaxation time changes with energy, and not on its length. The second set of values has scattering in proportion to the density of states, which in doped crystals missed measurements by more, nearly always falling short, and sometimes had the wrong sign.", "Doping only moves the Fermi level in the static crystal's bands, which is crude at 10²¹ per cm³. Phonon drag and polarons are left out, and whether the crystal can be so doped or so heated isn't calculated.", "The remaining notes are on the crystal's structure and ground state.", "The gap in r²SCAN is typically 20 to 30% too narrow, by our tests."], "caution": "Some of these results are doubtful; see the notes after them.", "structure": {"cell": {"a": 7.143, "b": 4.241, "c": 7.718}, "sites": [["Na", "4c", 0.0149, 0.25, 0.1833], ["Li", "4c", 0.1428, 0.25, 0.5715], ["Se", "4c", 0.2777, 0.25, 0.8926]], "relaxed_in": "r²SCAN", "starting_structure": "a calculated one from the Materials Project"}, "values": {"net_doping_per_cm3": [1e+18, 1e+19, 1e+20, 1e+21], "seebeck_coefficient_microvolt_per_K": {"300 K": [551, 356, 184, 64], "600 K": [670, 472, 281, 118], "900 K": [733, 535, 340, 162]}, "seebeck_coefficient_with_scattering_by_density_of_states_microvolt_per_K": {"300 K": [458, 265, 108, 27], "600 K": [582, 385, 199, 57], "900 K": [649, 451, 258, 89]}, "seebeck_coefficient_by_axis_microvolt_per_K": {"a": {"300 K": [526, 331, 159, 54], "600 K": [642, 445, 254, 100], "900 K": [706, 508, 313, 138]}, "b": {"300 K": [602, 407, 226, 75], "600 K": [712, 514, 318, 145], "900 K": [775, 577, 380, 198]}, "c": {"300 K": [576, 380, 201, 66], "600 K": [679, 481, 286, 110], "900 K": [728, 530, 333, 145]}}, "conductivity_over_relaxation_time_1e18_per_ohm_m_s": {"300 K": [0.021, 0.21, 1.9, 16], "600 K": [0.017, 0.17, 1.7, 14], "900 K": [0.015, 0.15, 1.4, 13]}, "conductivity_over_relaxation_time_by_axis_1e18_per_ohm_m_s": {"a": {"300 K": [0.037, 0.36, 3.0, 18], "600 K": [0.024, 0.24, 2.3, 16], "900 K": [0.018, 0.18, 1.7, 14]}, "b": {"300 K": [0.011, 0.11, 1.2, 15], "600 K": [0.013, 0.13, 1.4, 14], "900 K": [0.014, 0.14, 1.4, 14]}, "c": {"300 K": [0.016, 0.16, 1.6, 15], "600 K": [0.015, 0.15, 1.5, 13], "900 K": [0.012, 0.12, 1.2, 11]}}, "fermi_level_below_the_valence_band_top_eV": {"300 K": [-0.1, -0.04, 0.04, 0.17], "600 K": [-0.26, -0.14, -0.02, 0.15], "900 K": [-0.46, -0.28, -0.1, 0.12]}, "conductivity_mass_in_electron_masses": {"300 K": [1.3, 1.3, 1.5, 1.8], "600 K": [1.6, 1.6, 1.7, 2.0], "900 K": [1.9, 1.9, 2.0, 2.2]}, "seebeck_mass_in_electron_masses": {"300 K": [1.6, 1.6, 1.8, 2.2], "600 K": [2.0, 2.0, 2.0, 2.2], "900 K": [2.1, 2.1, 2.2, 2.3]}, "highest_power_factor_over_relaxation_time_1e10_W_per_m_K2_s": {"300 K": 7.8, "600 K": 21, "900 K": 33}, "doping_at_that_power_factor_per_cm3": {"300 K": 4e+20, "600 K": 7e+20, "900 K": 1e+21}, "seebeck_coefficient_at_that_power_factor_microvolt_per_K": {"300 K": 112, "600 K": 144, "900 K": 162}, "gap_of_these_bands_eV": 3.19}, "ground_state": {"method": "r²SCAN", "program": "dft", "energy_above_hull_meV_per_atom": 0, "magnetic_order": "none"}, "notes_on_the_results": {"notes": ["The bands have a gap of 3.19 eV, against a gap of 3.28 eV without spin–orbit coupling.", "Within 0.3 eV of their top, the valence bands have maxima at Γ (one valley) and at Γ (one valley, 0.06 eV lower).", "The highest power factor is sought among the dopings of 10¹⁷ to 10²¹ per cm³ that give the coefficient the carriers' own sign, and leave the Fermi level within 0.5 eV of the gap. At 900 K it is still rising at one of those limits."]}, "run_times": {"this_property": ["r²SCAN+SOC single point with band energies, 3 runs (12 atoms, 54 k-points): from 10 s (bands at 30 k-points) to 15 s (bands at 52 k-points) on 16 vCPUs (AMD EPYC), summing to 39 s.", "BoltzTraP2, band interpolation and Boltzmann transport (12 atoms, 10 bands, 102 irreducible k-points): 3 s on 4 vCPUs (AMD EPYC).", "BoltzTraP2, band interpolation and search for valleys (12 atoms, 10 bands, 102 irreducible k-points): 2 s on 4 vCPUs (AMD EPYC).", "Together these used 11 vCPU-minutes."]}}